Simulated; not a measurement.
{"formula": "Hg3Sb2Br2", "space_group": "P-1", "property": "effective masses", "method": {"name": "r²SCAN+rVV10 without spin–orbit coupling or phonons, as the bare bands' conductivity masses, averaged over each edge's carriers at 300 K", "program": "The DFT code and BoltzTraP2 26.3.1"}, "notes": ["A carrier's mass is the harmonic mean over directions.", "The distance to the next band is the least at one k-point, among the states within 0.1 eV of the edge.", "Coordinates of k are in the reciprocal axes of the conventional cell."], "caution": "Some of these results are doubtful; see the notes after them.", "structure": {"cell": {"a": 4.636, "b": 6.424, "c": 8.7, "alpha": 77.93, "beta": 76.8, "gamma": 70.24}, "sites": [["Hg", "1a", 0, 0, 0], ["Hg", "2i", 0.2123, 0.2429, 0.3132], ["Sb", "2i", 0.2825, 0.3174, -0.0048], ["Br", "2i", 0.1255, 0.1943, 0.6182]], "relaxed_in": "r²SCAN+rVV10", "starting_structure": "a calculated one from the Alexandria database"}, "values": {"electron_mass_mₑ": 0.13, "electron_masses_by_direction_mₑ": {"at 8° from [1−10]": 0.046, "at 11° from [110]": 0.81, "normal to the ab plane": 3.1}, "electron_density_of_states_mass_mₑ": 0.45, "effective_density_of_conduction_states_at_300_K_per_cm3": 7.5e+18, "conduction_bottom_at": "zone-boundary point k = (0.5, 0, 0.5)", "distance_to_the_next_conduction_band_eV": 0.89, "hole_mass_mₑ": 0.17, "hole_masses_by_direction_mₑ": {"at 17° from b": 0.069, "at 20° from the normal to the bc plane": 0.35, "normal to the ab plane": 12}, "hole_density_of_states_mass_mₑ": 0.89, "effective_density_of_valence_states_at_300_K_per_cm3": 2.1e+19, "valence_top_at": "near k = (0.26, 0.56, 0.52)", "distance_to_the_next_valence_band_eV": 1.2}, "ground_state": {"method": "r²SCAN+rVV10", "program": "dft", "energy_above_hull_meV_per_atom": 56, "magnetic_order": "none"}, "notes_on_the_results": {"notes": ["The gap of these bands, 0.19 eV, is well under HSE06's with spin–orbit coupling, 0.42, so a light band's mass is probably too light.", "The remaining notes are on the crystal's structure and ground state.", "In r²SCAN+rVV10, a gap as narrow as this crystal's is often half the real one, or less."], "on_the_method": {"known_error": "These bands' gap is far from HSE06's, which our tests don't cover, and a light band's mass can then be off by a factor of two or more."}}, "run_times": {"this_property": ["r²SCAN+rVV10 single point with band energies, 5 runs (7 atoms, 105 k-points): from 5 s (bands at 127 k-points) to 18 s (bands at 320 k-points) on 16 vCPUs, summing to 54 s.", "r²SCAN+rVV10 single point with band energies (7 atoms, 105 k-points, bands at 1 k-point): 19 s on 4 vCPUs (Intel Xeon).", "BoltzTraP2, band interpolation and Boltzmann transport (7 atoms, 2 bands, 617 irreducible k-points): 8 s on 4 vCPUs (Intel Xeon).", "Together these used 16 vCPU-minutes."]}}